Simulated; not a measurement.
{"formula": "Ba4CoRe2O12", "space_group": "R-3m", "property": "phonon spectrum", "method": {"name": "harmonic phonons by finite displacements in r²SCAN+U", "program": "The DFT code for the forces and phonopy 4.13 for the interpolation, with our own scripts for the force constants and sums", "known_error": "In our tests of r²SCAN on magnetic insulators, mostly with a U, the highest optical frequency at Γ, without any longitudinal shift, was typically 1% from the measured one and at worst 35% (17 crystals), and the entropy, which lacks the spins' part, up to 22% too low (4)."}, "notes": ["The force constants are from frozen waves at 4 distinct wavevectors, on a superlattice that is at least 11 Å across.", "The LO–TO splitting is from Born charges and ε∞ found by perturbation theory with PBEsol+U, on the crystal as relaxed in PBEsol+U, with a U of 3.32 eV on Co, so the longitudinal modes and the highest frequency are less sure than the rest.", "The optical frequencies at Γ are without the shift of the longitudinal modes.", "The sums over the modes are given whether or not the crystal survives to each temperature, and leave out anharmonicity, thermal expansion and the spins' part.", "An instability between the calculated wavevectors could be missed, as could a weak one to a uniform strain.", "The Debye temperature is that of a Debye spectrum with the same mean frequency, and can lie far from the usual one, which rests on the sound waves.", "The dispersion's lines are in the reciprocal axes of the conventional cell, and run from Γ up to the wave that doubles the primitive cell. A point with * is interpolated, which is least sure for the lowest branches, and can make a real mode imaginary. At ζ = 0 the longitudinal modes have their shift for that direction.", "Wavevectors q are in the reciprocal axes of the conventional cell.", "The values leave out spin–orbit coupling.", "The remaining notes are on the crystal's structure and ground state.", "In our tests on oxides, the gap in r²SCAN with a U missed measured ones by 0.5 eV on average, and was about as often too wide as too narrow.", "r²SCAN+U can choose the wrong magnetic order, or give one to a crystal that really has none."], "caution": "The crystal's structure or ground state is in some doubt; see the notes after the results.", "values": {"has_imaginary_modes": false, "highest_frequency_cm-1": 842, "optical_frequencies_at_gamma_cm-1": [75, 75, 88, 92, 92, 96, 112, 116, 116, 119, 127, 127, 129, 130, 130, 144, 151, 151, 161, 162, 162, 204, 207, 207, 249, 262, 262, 269, 269, 278, 318, 318, 319, 319, 335, 427, 442, 442, 444, 444, 450, 459, 504, 504, 567, 567, 603, 668, 668, 681, 681, 722, 828, 837], "highest_longitudinal_frequency_at_gamma_cm-1": 840, "frequencies_at_zone_boundary_cm-1": {"q = (0, 0, 3/2)": [39, 39, 49, 49, 70, 88, 95, 108, 109, 109, 109, 109, 128, 128, 129, 129, 133, 137, 137, 138, 142, 149, 172, 172, 207, 207, 217, 249, 249, 253, 273, 273, 276, 318, 318, 328, 328, 423, 425, 438, 438, 446, 447, 447, 462, 503, 503, 567, 567, 668, 668, 681, 681, 700, 727, 837, 842], "q = (1/2, 0, 1/2)": [67, 69, 72, 72, 73, 84, 94, 95, 99, 102, 111, 121, 127, 132, 134, 137, 146, 149, 150, 169, 171, 182, 201, 207, 210, 213, 216, 251, 251, 272, 295, 297, 301, 319, 335, 360, 377, 419, 428, 429, 432, 433, 447, 466, 472, 501, 538, 548, 560, 607, 666, 681, 684, 719, 766, 820, 824], "q = (0, 1/2, 1)": [69, 71, 72, 76, 79, 86, 87, 94, 95, 104, 114, 121, 122, 130, 133, 135, 152, 153, 153, 164, 173, 186, 197, 201, 202, 208, 224, 230, 265, 276, 292, 297, 305, 318, 357, 359, 374, 411, 424, 429, 437, 440, 443, 469, 470, 502, 549, 560, 568, 582, 666, 681, 686, 721, 761, 821, 822]}, "dispersion_cm-1": {"(ζ, 0, 0)": {"ζ = 0": [0, 0, 0, 75, 75, 88, 92, 95, 96, 112, 116, 116, 119, 127, 127, 129, 129, 144, 151, 151, 151, 161, 162, 163, 204, 207, 230, 249, 262, 262, 269, 272, 278, 318, 318, 319, 335, 425, 427, 442, 443, 444, 444, 450, 459, 504, 504, 567, 594, 603, 668, 668, 681, 722, 748, 828, 837], "ζ = 3/4*": [48, 51, 68, 78, 81, 91, 92, 96, 100, 105, 110, 111, 128, 130, 130, 133, 138, 144, 147, 157, 163, 175, 180, 185, 200, 205, 223, 249, 260, 264, 280, 291, 297, 314, 340, 343, 352, 414, 420, 435, 441, 442, 450, 458, 465, 502, 514, 564, 574, 616, 667, 681, 691, 705, 748, 829, 832], "ζ = 3/2": [69, 71, 72, 76, 79, 86, 87, 94, 95, 104, 114, 121, 122, 130, 133, 135, 152, 153, 153, 164, 173, 186, 197, 201, 202, 208, 224, 230, 265, 276, 292, 297, 305, 318, 357, 359, 374, 411, 424, 429, 437, 440, 443, 469, 470, 502, 549, 560, 568, 582, 666, 681, 686, 721, 761, 821, 822]}, "(ζ, ζ, 0)": {"ζ = 0": [0, 0, 0, 75, 75, 88, 92, 95, 96, 112, 116, 116, 119, 127, 127, 129, 129, 144, 151, 151, 151, 161, 162, 163, 204, 207, 230, 249, 262, 262, 269, 272, 278, 318, 318, 319, 335, 425, 427, 442, 443, 444, 444, 450, 459, 504, 504, 567, 594, 603, 668, 668, 681, 722, 748, 828, 837], "ζ = 1/3*": [67, 68, 69, 79, 85, 89, 93, 95, 97, 98, 106, 124, 125, 129, 132, 145, 148, 155, 173, 175, 182, 188, 193, 197, 203, 206, 214, 254, 264, 276, 292, 303, 307, 335, 355, 372, 379, 386, 403, 425, 439, 451, 455, 466, 468, 515, 521, 547, 573, 595, 669, 673, 689, 745, 746, 819, 821], "ζ = 1/2": [69, 71, 72, 76, 79, 86, 87, 94, 95, 104, 114, 121, 122, 130, 133, 135, 152, 153, 153, 164, 173, 186, 197, 201, 202, 208, 224, 230, 265, 276, 292, 297, 305, 318, 357, 359, 374, 411, 424, 429, 437, 440, 443, 469, 470, 502, 549, 560, 568, 582, 666, 681, 686, 721, 761, 821, 822]}, "(0, 0, ζ)": {"ζ = 0": [0, 0, 0, 75, 75, 88, 92, 92, 112, 116, 116, 119, 122, 127, 127, 129, 129, 136, 144, 151, 151, 161, 162, 162, 207, 207, 213, 249, 262, 262, 269, 269, 278, 318, 318, 319, 319, 413, 427, 442, 442, 444, 444, 450, 460, 504, 504, 567, 567, 668, 668, 681, 681, 694, 722, 837, 840], "ζ = 3/4*": [22, 22, 42, 64, 64, 88, 100, 100, 109, 114, 114, 114, 125, 127, 127, 130, 130, 134, 143, 143, 147, 155, 169, 169, 207, 207, 215, 251, 254, 254, 272, 272, 277, 318, 318, 324, 324, 417, 427, 440, 440, 446, 446, 449, 461, 503, 503, 567, 567, 668, 668, 681, 681, 697, 724, 837, 841], "ζ = 3/2": [39, 39, 49, 49, 70, 88, 95, 108, 109, 109, 109, 109, 128, 128, 129, 129, 133, 137, 137, 138, 142, 149, 172, 172, 207, 207, 217, 249, 249, 253, 273, 273, 276, 318, 318, 328, 328, 423, 425, 438, 438, 446, 447, 447, 462, 503, 503, 567, 567, 668, 668, 681, 681, 700, 727, 837, 842]}}, "density_of_states": {"bin_width_cm-1": 50, "percent_of_modes": [1, 14, 16, 11, 6, 8, 6, 3, 10, 4, 4, 4, 1, 5, 2, 1, 4]}, "mean_frequency_cm-1": 316, "mean_frequency_by_element_cm-1": {"Ba": 104, "Co": 188, "Re": 201, "O": 416}, "debye_temperature_of_the_mean_frequency_K": 606, "widest_gap_cm-1": 53, "branch_groups": [{"branches": 45, "range_cm-1": [0, 473], "kinetic_energy_percent": {"O": 54, "Ba": 27, "Re": 12}}, {"branches": 10, "range_cm-1": [501, 766], "kinetic_energy_percent": {"O": 96}}, {"branches": 2, "range_cm-1": [819, 842], "kinetic_energy_percent": {"O": 99}}], "zero_point_energy_meV_per_atom": 58.8, "vibrational_free_energy_meV_per_atom": {"50 K": 58, "100 K": 56, "200 K": 43, "298 K": 23, "600 K": -78, "1000 K": -268}, "vibrational_entropy_J_per_K_mol_atoms": {"50 K": 2.2, "100 K": 7.3, "200 K": 16.6, "298 K": 23.9, "600 K": 39.2, "1000 K": 51.4}, "isochoric_heat_capacity_J_per_K_mol_atoms": {"50 K": 4.7, "100 K": 10.2, "200 K": 16.6, "298 K": 19.9, "600 K": 23.4, "1000 K": 24.3}, "isochoric_specific_heat_at_298_K_J_per_g_K": 0.323, "mean_on_site_force_constant_N_per_m": {"Ba": 103, "Co": 132, "Re": 744, "O": 201}, "rms_displacement_along_one_axis_at_298_K_Å": {"Ba": 0.083, "Co": 0.073, "Re": 0.061, "O": 0.09}, "rms_displacement_along_one_axis_at_0_K_Å": {"Ba": 0.036, "Co": 0.041, "Re": 0.027, "O": 0.059}, "rms_displacement_by_axis_at_298_K_Å": {"Ba": {"c": 0.088, "perpendicular to c": 0.081}, "Co": {"c": 0.077, "perpendicular to c": 0.071}, "Re": {"c": 0.064, "perpendicular to c": 0.06}, "O": {"c": 0.09, "perpendicular to c": 0.09}}}, "structure": {"cell": {"a": 5.715, "c": 27.807}, "sites": [["Ba", "6c", 0, 0, 0.131], ["Ba", "6c", 0, 0, 0.2919], ["Co", "3a", 0, 0, 0], ["Re", "6c", 0, 0, 0.4192], ["O", "18h", 0.1562, 0.8438, 0.4541], ["O", "18h", 0.1567, 0.8433, 0.6229]], "relaxed_in": "r²SCAN+U (U = 2.3 eV on Co)", "starting_structure": "a calculated one from the Materials Project"}, "ground_state": {"method": "r²SCAN+U", "program": "dft", "energy_above_hull_meV_per_atom": 0, "magnetic_order": "ferromagnetic", "kind_of_order_is_decided_in_this_method": false}, "notes_on_the_results": {"notes": ["The zone's boundary is listed only where a wave doubles the cell. The softest mode there has 43% of its kinetic energy on Ba, 31% on Re and 19% on O, and moves the atoms mostly perpendicular to c.", "The forces are those of its calculated ferromagnetic order at 0 K.", "The remaining notes are on the crystal's structure and ground state.", "The magnetic order is undecided, since the lowest states are too close to rank with confidence.", "The gap depends on the order: in r²SCAN+U and on the same k-points, another state, with opposed spins and no net moment, has a gap that is 0.11 eV wider."]}, "run_times": {"this_property": ["r²SCAN+U single point, 61 runs (spin-polarised): from 19 s (19 atoms, 128 k-points) to 2.9 min (38 atoms, 64 k-points) on 16 vCPUs (AMD EPYC), summing to 1.8 h.", "PBEsol+U single point, 5 runs (19 atoms, spin-polarised): from 8 s (25 k-points, light settings) to 27 s (196 k-points) on 4 vCPUs (AMD EPYC), summing to 66 s.", "PBEsol+U search for the lowest filling of the orbitals, 2 runs (19 atoms, 16 k-points, spin-polarised, light settings): 6 to 21 s each on 4 vCPUs (AMD EPYC).", "PBEsol+U relaxation (19 atoms, 32 k-points, spin-polarised, 7 steps): 24 s on 4 vCPUs (AMD EPYC).", "PBEsol+U single point with band energies, 5 runs (19 atoms, 196 k-points, spin-polarised): from 10 s (bands at 24 k-points) to 17 s (bands at 48 k-points) on 16 vCPUs (AMD EPYC), summing to 65 s.", "PBEsol+U DFPT permittivity and Born charges with their ground state (19 atoms, 64 k-points, further k-points of its own for the field's response, spin-polarised): 78 s on 16 vCPUs (AMD EPYC).", "phonopy, phonon spectrum and thermal properties from given force constants (19 atoms): 6 s on 4 vCPUs (AMD EPYC).", "phonopy, phonon density of states from given force constants (19 atoms): 4 s on 4 vCPUs (AMD EPYC).", "phonopy, phonon dispersion from given force constants (19 atoms): 2 s on 4 vCPUs (AMD EPYC).", "Together these used 29 vCPU-hours."]}}